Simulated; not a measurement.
{"property": "charge levels of a point defect", "host": "bixbyite Sc₂O₃", "formula": "Sc2O3", "space_group": "Ia-3", "defect": "Zr on a site of Sc", "symbol": "Zr_Sc", "method": "The defects' values and the gaps are calculated by DFT, and not measured. The main ones are the hybrid HSE06's, with PBE0's and r²SCAN's beside them where those were obtained. The program is the DFT code, a plane-wave PAW code, at 420 eV, with one mean-value k-point in each supercell. In every functional the cell is held at r²SCAN's lattice, and the host's sites and the distances between them are r²SCAN's. At each charge r²SCAN relaxed many starts in the small cell (sites, bonds made or broken, spins and random moves), and the best of those in the main cell. HSE06 then relaxed the best few at the charges that might be stable, with further starts where a carrier might settle on one atom. PBE0, whose gap is wider, relaxed HSE06's lowest states again. Charged cells have Kumagai and Oba's correction (Phys. Rev. B 89, 195205), by our own code, with the static permittivity. Band edges are the perfect crystal's in the same functional, a hybrid's from a coarse mesh plus r²SCAN's change to a fine one, and they aren't shifted to the measured gap. As a check of the size, r²SCAN's lowest structures were relaxed again in the large cell. There is no spin–orbit coupling, dispersion term or vibrational energy. Each run's spin is collinear and fixed. Open shells with no net spin were tried only on dangling bonds in a covalent crystal, or where some moments had turned over by themselves. Holes on separate anions were mostly tried only with parallel spins, so their net spin is undecided.", "known_error": "Against 60 measured levels of pairs, most of them in Si and none a deep one in an oxide, this method's HSE06 missed by 0.09 eV on average and by at most 0.42, so close levels or spins may be in the wrong order, and 14 of the 60 came out metastable or at or beyond a band's edge. Against 18 measured binding energies HSE06 missed by 0.21 eV on average and by at most 0.74, nearly always binding too strongly. Other functionals' values weren't checked against measurements. Levels in wide-gap oxides and nitrides are probably less sure, since they move with the share of exact exchange. The large cell moved about 95% of r²SCAN's levels and bindings by 0.09 eV or less, though it tends to move a layered host's further. Searching 61 defects again, with three times the random moves, found a lower state in HSE06 for 5 of them, by 0.2 to 0.5 eV, and at 7 of 183 stable charges.", "definitions": "Each charge has the lowest sites, shape and spin that were found for it, so a level may join states on unlike sites. Levels are thermodynamic. Stable charges, structures and unlabelled values are HSE06's. A level at or just beyond an edge is of a localised state, and may lie inside the real gap, above all where HSE06's is too narrow. Another functional's values are for the same charges, from its own valence band, and may lie outside its own gap. They're left out where no such state was obtained in it, or its lowest isn't counted. A state isn't counted if a carrier has over 30% of its weight spread on the far half of the atoms, so shallow, hydrogen-like levels are missing, and such a donor or acceptor shows as charged across the gap. Nor is one in which the host breaks down at an extreme charge, by joining its anions with more holes than the parts bring or by further atoms leaving their sites, though most that have a milder charge's shape do count, as do most pairs with v_O at +2. Such states weren't searched in full. A state's energy is its cell's less the perfect cell's, with its electrons exchanged at the valence band's top and no reservoir for its atoms. Its nearest atoms are in Å from its middle. An atom's moment is the spin in its share of the cell, which can be a neighbour's dangling bond's. A small v is a vacancy.", "band_gap_eV": {"HSE06": 5.7, "PBE0": 6.45, "r2SCAN": 4.44}, "stable_charges_in_HSE06": [1, -1], "charge_transition_levels": [{"transition": "(+1/-1)", "above_valence_band_eV": {"HSE06": 5.21, "PBE0": 5.6, "r2SCAN": 4.38, "r2SCAN_in_the_large_cell": 4.37}, "below_conduction_band_in_HSE06_eV": 0.48}], "levels_of_metastable_charges_between": [{"transition": "(+1/0)", "above_valence_band_eV": {"HSE06": 5.24, "PBE0": 5.62, "r2SCAN": 4.38, "r2SCAN_in_the_large_cell": 4.37}, "below_conduction_band_in_HSE06_eV": 0.46}, {"transition": "(0/-1)", "above_valence_band_eV": {"HSE06": 5.19, "PBE0": 5.57, "r2SCAN": 4.38, "r2SCAN_in_the_large_cell": 4.37}, "below_conduction_band_in_HSE06_eV": 0.51}], "states": [{"method": "HSE06", "charge": 1, "stable_for_fermi_levels_eV": [0.0, 5.21], "net_spin_μB": 0, "structure": "One Zr lies on a 6-fold site of Sc, with 6 O at 2.07 to 2.14 Å.", "energy_eV": {"HSE06": -2053.366}, "of_which_Kumagai_Oba_correction_eV": 0.156, "nearest_atoms": ["Zr 0.00 0.00 0.00", "O 1.06 1.52 -0.92", "O -1.06 1.52 0.92", "O -1.49 -0.69 -1.27", "O 1.49 -0.69 1.27", "O 1.16 -1.14 -1.38", "O -1.16 -1.14 1.39"], "next_state_found": {"method": "HSE06", "higher_by_eV": {"HSE06": 0.14}, "net_spin_μB": 0, "structure": "One Zr lies on a 6-fold site of Sc, with 6 O at 2.09 Å."}}, {"method": "HSE06", "charge": 0, "stable_for_fermi_levels_eV": null, "net_spin_μB": 1, "structure": "One Zr lies on a 6-fold site of Sc, with 6 O at 2.07 to 2.22 Å. Its largest moments, in μB, are 0.27 on Zr.", "energy_eV": {"HSE06": -2048.131}, "of_which_Kumagai_Oba_correction_eV": 0}, {"method": "HSE06", "charge": -1, "stable_for_fermi_levels_eV": [5.21, 5.7], "net_spin_μB": 0, "structure": "One Zr lies on a 6-fold site of Sc, with 6 O at 2.08 to 2.38 Å.", "energy_eV": {"HSE06": -2042.945}, "of_which_Kumagai_Oba_correction_eV": 0.025, "nearest_atoms": ["Zr 0.00 0.00 0.00", "O -0.89 -1.42 -1.23", "O 1.40 -1.40 0.63", "O -1.47 0.98 1.12", "O 1.27 1.23 1.22", "O -1.03 1.24 -1.53", "O 1.69 0.80 -1.48"]}, {"method": "HSE06", "charge": -2, "stable_for_fermi_levels_eV": null, "net_spin_μB": 1, "structure": "One Zr lies 0.36 Å from a 6-fold site of Sc, with 6 O at 2.05 to 2.54 Å. Its largest moments, in μB, are 0.34 on Zr.", "energy_eV": {"HSE06": -2037.071}, "of_which_Kumagai_Oba_correction_eV": 0.248}, {"method": "HSE06", "charge": -3, "stable_for_fermi_levels_eV": null, "net_spin_μB": 0, "structure": "One Zr lies 0.39 Å from a 6-fold site of Sc, with 6 O at 2.03 to 2.60 Å.", "energy_eV": {"HSE06": -2031.18}, "of_which_Kumagai_Oba_correction_eV": 0.637}, {"method": "HSE06", "charge": -4, "stable_for_fermi_levels_eV": null, "net_spin_μB": 1, "structure": "One Zr lies 0.39 Å from a 6-fold site of Sc, with 6 O at 2.03 to 2.61 Å. Its largest moments, in μB, are 0.21 on Sc.", "energy_eV": {"HSE06": -2025.294}, "of_which_Kumagai_Oba_correction_eV": 1.136}, {"method": "HSE06", "charge": -5, "stable_for_fermi_levels_eV": null, "net_spin_μB": 0, "structure": "One Zr lies 0.39 Å from a 6-fold site of Sc, with 6 O at 2.03 to 2.63 Å. Of the host's other atoms, these have drawn together: Sc–Sc from 3.75 to 3.14 Å.", "energy_eV": {"HSE06": -2019.092}, "of_which_Kumagai_Oba_correction_eV": 1.977}], "search": {"charges_tried": [-5, -4, -3, -2, -1, 0, 1], "r2SCAN_relaxations_in_the_small_cell": 409, "r2SCAN_relaxations_in_the_main_cell": 18, "HSE06_relaxations": 10}, "host_crystal": {"lattice": "relaxed in r²SCAN", "primitive_cell_Å": ["4.9176 4.9176 4.9176", "4.9176 -4.9176 -4.9176", "-4.9176 4.9176 -4.9176"], "atoms_Å": ["Sc 0.0000 0.0000 0.0000", "Sc 0.0000 4.9176 0.0000", "Sc 0.0000 0.0000 -4.9176", "Sc 4.9176 0.0000 0.0000", "Sc -2.1054 4.9176 -2.4588", "Sc 7.0231 0.0000 -2.4588", "Sc 2.1054 0.0000 -2.4588", "Sc 2.8122 4.9176 -2.4588", "Sc 2.4588 2.8122 0.0000", "Sc 2.4588 2.1054 -4.9176", "Sc 7.3764 2.1054 0.0000", "Sc -2.4588 2.8122 -4.9176", "Sc 0.0000 2.4588 -7.0231", "Sc 4.9176 2.4588 2.1054", "Sc 4.9176 2.4588 -2.8122", "Sc 0.0000 2.4588 -2.1054", "O 0.9392 1.3915 -3.6275", "O 3.9784 3.5261 -1.2901", "O -0.9392 3.5261 -3.6275", "O 5.8568 1.3915 -1.2901", "O 0.9392 8.4438 -1.2901", "O 3.9784 -3.5261 -3.6275", "O -0.9392 6.3091 -1.2901", "O 5.8568 -1.3915 -3.6275", "O 1.2901 5.8568 -3.5261", "O 3.6275 -0.9392 -1.3915", "O 1.2901 3.9784 -1.3915", "O 3.6275 0.9392 -3.5261", "O 3.6275 5.8568 3.5261", "O 1.2901 -0.9392 -8.4438", "O 3.6275 3.9784 1.3915", "O 1.2901 0.9392 -6.3091", "O 1.3915 6.2077 0.9392", "O 3.5261 -1.2901 -5.8568", "O 3.5261 6.2077 -0.9392", "O 1.3915 -1.2901 -3.9784", "O 3.5261 3.6275 -3.9784", "O 1.3915 1.2901 -0.9392", "O 1.3915 3.6275 -5.8568", "O 3.5261 1.2901 0.9392"], "static_permittivity_in_r2SCAN_xx_yy_zz": [15.6, 15.6, 15.6], "supercells": {"small": {"atoms": 80, "nearest_image_Å": 9.8}, "main": {"atoms": 160, "nearest_image_Å": 13.9, "matrix": [[1, 2, 1], [-2, -1, -1], [-1, 0, 1]], "k_point": [-0.02, -0.23, 0.5]}, "large": {"atoms": 320, "nearest_image_Å": 17}}}, "notes_on_the_results": {"notes_with_values_in_HSE06_unless_they_name_another_method": ["In HSE06 the host traps a hole by itself, 0.19 eV from the band's edge, so a further one that a defect holds no more than 0.05 eV deeper isn't counted."]}, "run_times": ["search of many r²SCAN relaxations, four at a time, in the small cell, 7 runs (80 atoms): 790 to 1,788 s each on 16 vCPUs (AMD EPYC).", "r²SCAN relaxation, in the main cell, 19 runs: 52 to 364 s each on 8 vCPUs (AMD EPYC).", "HSE06 band edges, in the primitive cell (40 atoms): 11 s on 32 vCPUs (AMD EPYC).", "r²SCAN band edges, in the primitive cell, 2 runs (40 atoms): 11 to 17 s each on 32 vCPUs (AMD EPYC).", "HSE06 relaxation, in the main cell, 11 runs: 6 to 21 s each on one H100.", "r²SCAN relaxation, in the large cell, 8 runs: 5 to 33 s each on one H100.", "PBE0 relaxation, in the main cell, 8 runs: 6 to 15 s each on one H100.", "PBE0 band edges, in the primitive cell (40 atoms): 13 s on 32 vCPUs (AMD EPYC)."]}